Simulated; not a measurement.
{"formula": "Ni8ZnGe2", "space_group": "C2/m", "property": "relaxed structure and formation energy", "method": {"name": "r²SCAN", "program": "dft", "known_error": "On alloys and other crystals with few anions or none in our tests, it missed measured formation enthalpies by 0.05 eV per atom and volumes by 1.5% on average. Its competing phases and elements may have used any of our builds. Put on one zero, their energies agreed within 0.13 meV per atom in nine of ten, but about one magnetic run in fifty ended in another state."}, "notes": ["A learned potential took the relaxation's first steps, and DFT finished it. No distortion of lower symmetry was looked for, except any that an order of spins or orbitals brings, so the crystal may be unstable against one.", "The hull is built from a list of measured and predicted phases of these elements, in the same method. Most of those were relaxed by a learned potential and then loosely by DFT, which in a few left the potential's cell as it was.", "In our tests the cohesive energies of 22 transition metals missed by 0.4 eV per atom on average, and a compound carries its elements' errors in proportion.", "The states at the Fermi level are averaged over about 0.1 eV.", "A label such as Ni1 counts that element's sites, in the structure's order.", "The formation energy is relative to ferromagnetic fcc Ni, hcp Zn and diamond Ge.", "Our list of phases has no other structure of this formula, so none was compared."], "structure": {"cell": {"a": 12.72, "b": 3.618, "c": 5.686, "beta": 109.02}, "sites": [["Ni", "4i", 0.0921, 0, 0.4641], ["Ni", "4i", 0.1758, 0, 0.9187], ["Ni", "4i", 0.3507, 0, 0.7841], ["Ni", "4i", 0.4626, 0, 0.271], ["Zn", "2a", 0, 0, 0], ["Ge", "4i", 0.2865, 0, 0.3316]], "relaxed_in": "r²SCAN", "before_relaxation": {"source": "a calculated one from the Alexandria database", "space_group": "C2/m", "cell": {"a": 12.903, "b": 3.658, "c": 5.759, "beta": 108.98}, "sites": [["Ni", "4i", 0.0922, 0, 0.4647], ["Ni", "4i", 0.1757, 0, 0.919], ["Ni", "4i", 0.3502, 0, 0.7835], ["Ni", "4i", 0.4625, 0, 0.2714], ["Zn", "2a", 0, 0, 0], ["Ge", "4i", 0.2865, 0, 0.3317]]}}, "values": {"formation_energy_eV_per_atom": -0.144, "energy_above_hull_meV_per_atom": 80, "cohesive_energy_eV_per_atom": 4.37, "band_gap_eV": 0.0, "states_at_fermi_level_per_eV_per_atom": 0.67, "unenhanced_sommerfeld_coefficient_mJ_per_K2_per_mol_of_atoms": 1.58, "density_g_per_cm3": 9.13, "volume_Å3_per_atom": 11.24, "magnetic_order": "none", "dimensions_of_bonding": 3, "is_polar": false, "nearest_neighbours_Å": {"Ni–Ge": 2.31, "Ni–Zn": 2.43}, "neighbours": {"Ni1": "3 Ge (2 at 2.42 and 1 at 2.81 Å), 8 Ni at 2.45 to 2.59 Å and 1 Zn at 2.51 Å", "Ni2": "3 Ge (1 at 2.31 and 2 at 2.44 Å), 1 Zn at 2.43 Å and 8 Ni at 2.45 to 2.58 Å [cuboctahedron]", "Ni3": "3 Ge (1 at 2.43 and 2 at 2.45 Å), 7 Ni at 2.49 to 2.67 Å and 2 Zn at 2.62 Å [cuboctahedron]", "Ni4": "1 Ge at 2.37 Å, 9 Ni at 2.45 to 2.67 Å and 2 Zn at 2.52 Å [cuboctahedron]", "Zn": "12 Ni at 2.43 to 2.62 Å [cuboctahedron]", "Ge": "10 Ni (9 at 2.31 to 2.45 and 1 at 2.81 Å)"}, "shortest_distances_of_other_pairs_Å": {"Ge–Ge": 2.99, "Zn–Ge": 3.52, "Zn–Zn": 3.62}, "lowest_mixture_of_other_formulas": [{"formula": "Ni3Ge", "space_group": "Pm-3m", "share_of_atoms": 0.727, "formation_energy_eV_per_atom": -0.244, "structure_is_from": "the Materials Project"}, {"formula": "NiZn", "space_group": "P4/mmm", "share_of_atoms": 0.182, "formation_energy_eV_per_atom": -0.254, "structure_is_from": "the Materials Project"}, {"formula": "Ni", "share_of_atoms": 0.091}], "energy_above_that_mixture_meV_per_atom": 80}, "notes_on_the_results": {"notes": ["No lower state came from starting with parallel or opposed spins."]}, "run_times": {"relaxation_and_ground_state": ["The learned potential PET-OMat, first guess at the structure, which DFT may not use (11 atoms): 10 s on 4 vCPUs (AMD EPYC).", "r²SCAN single point, 2 runs (11 atoms): 11 s (270 k-points, light settings) and 12 s (80 k-points, spin-polarised) on 4 vCPUs (AMD EPYC).", "r²SCAN single point, 11 runs (11 atoms): from 6 s to 27 s (both of those: 270 k-points, spin-polarised, light settings) on 16 vCPUs, summing to 2.2 min.", "r²SCAN relaxation, 2 runs (11 atoms): 10 s (320 k-points, 6 steps) and 19 s (768 k-points, 4 steps) on 16 vCPUs (Intel Xeon).", "r²SCAN single point with band energies (11 atoms, 432 k-points, bands at 499 k-points): 12 s on 16 vCPUs (AMD EPYC).", "Together these used 49 vCPU-minutes."]}}